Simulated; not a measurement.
{"formula": "Ca5Mg4", "space_group": "C2/m", "property": "electric field gradients and quadrupole couplings", "method": {"name": "r²SCAN", "program": "dft", "known_error": "In our tests on 74 crystals, 83 quadrupole couplings of various elements lay typically 10% from the measured ones, and within 25% four times in five, though small ones can be far off."}, "notes": ["The gradients are for atoms at rest. Vzz is the tensor's principal value of largest size. A coupling is the size of eQVzz/h, for the isotope's tabulated quadrupole moment Q (Stone, IAEA, INDC(NDS)-0833, 2021). A site's number counts its element's sites in the structure's order."], "caution": "Some of these results are doubtful; see the notes after them.", "structure": {"cell": {"a": 12.21, "b": 5.747, "c": 10.281, "beta": 124.89}, "sites": [["Ca", "2a", 0, 0, 0], ["Ca", "4i", 0.1261, 0, 0.4433], ["Ca", "4i", 0.2442, 0, 0.8768], ["Mg", "4i", 0.3554, 0, 0.3477], ["Mg", "4i", 0.464, 0, 0.7687]], "relaxed_in": "r²SCAN", "starting_structure": "a calculated one from the Alexandria database"}, "values": {"sites": {"Ca1": {"Vzz_1e21_V_per_m2": 0.68, "asymmetry": 0.47, "isotope": "43Ca", "quadrupole_coupling_size_MHz": 0.67, "highest_NQR_line_MHz": 0.14}, "Ca2": {"Vzz_1e21_V_per_m2": -0.42, "asymmetry": 0.52, "isotope": "43Ca", "quadrupole_coupling_size_MHz": 0.417, "highest_NQR_line_MHz": 0.087}, "Ca3": {"Vzz_1e21_V_per_m2": -0.25, "asymmetry": 0.91, "isotope": "43Ca", "quadrupole_coupling_size_MHz": 0.244, "highest_NQR_line_MHz": 0.048}, "Mg1": {"Vzz_1e21_V_per_m2": -0.09, "asymmetry": 0.54, "Vzz_axis": "at 70° to its shortest bond (to Mg)", "isotope": "25Mg", "quadrupole_coupling_size_MHz": 0.455, "highest_NQR_line_MHz": 0.13}, "Mg2": {"Vzz_1e21_V_per_m2": 0.17, "asymmetry": 0.64, "Vzz_axis": "at 28° to its shortest bond (to Mg)", "isotope": "25Mg", "quadrupole_coupling_size_MHz": 0.807, "highest_NQR_line_MHz": 0.227}}}, "ground_state": {"method": "r²SCAN", "program": "dft", "energy_above_hull_meV_per_atom": 47, "magnetic_order": "none"}, "notes_on_the_results": {"notes": ["At Mg1, a coarser mesh of k-points changes the gradient by 11%.", "At Ca1, Ca2 and Ca3, a coarser mesh of k-points may change the gradient by up to a quarter, or by 0.04 × 10²¹ V/m² where it is small.", "Where the asymmetry is near 1, Vzz's sign and axis say little."]}, "run_times": {"this_property": ["r²SCAN single point with electric field gradients, 2 runs (9 atoms): 10 s (726 k-points) and 23 s (1,372 k-points) on 16 vCPUs (AMD EPYC)."]}}